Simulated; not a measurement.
{"formula": "YSi3N5", "space_group": "P2_12_12_1", "property": "point defect", "of": {"defect": "Ho on Y's site"}, "method": {"name": "r²SCAN supercell at one k-point, searched from several starting structures in PBEsol, corrected for its size, and set against HSE06's band edges, with the 4f electrons of Ho held in the core, as many as Ho³⁺ has", "program": "VASP 6.6.1, with our DFT code for the band edges and the permittivity, and pydefect 0.10.1 for the correction", "known_error": "This sort of defect wasn't checked systematically, but donors' levels deeper than 0.1 eV were 0.4 eV from measured ones on average, and anion vacancies' 0.6 eV; any level at which the 4f shell of Ho gains or loses an electron is missing, and so is any charge that needs one; formation energies were 0.5 eV off for Schottky and Frenkel pairs, nearly all in halides, and a like calculation of neutral oxygen vacancies was 0.8 eV off."}, "notes": ["Charges from +2 to −2 were calculated, in a supercell of 72 atoms whose images lie 9.1 Å apart. There, at one mean-value k-point, away from Γ, VASP relaxed 18 defect structures with PBEsol, and then, with r²SCAN, the best at each charge that the defect held. A relaxation stops, often at its first step in the second functional, once it is predicted to gain under 4 meV more in the first or 8 meV in the second, and that gain is counted. One that runs out of steps may have up to 50 meV left. The size correction (after Kumagai and Oba) uses a static permittivity of 12.4 to 17.3 by axis.", "The 4f electrons of Ho are held in the core, so any band edge, level or trapping that they would bring is left out.", "N₂ is taken as no richer than at 1000 K and 1 bar, and all else is at 0 K.", "An electron that might trap itself beside it wasn't sought. Only the nearest neighbours are listed, so longer bonds may be left out. HSE06 often makes so wide a gap too narrow, by a few tenths of an eV or, in the widest, by over 2 eV, so levels may lie further from one edge or both than is given, and one just inside the true gap may be missed. The edges' error also passes into the formation energies of charged states, and of those with a shallow or localised carrier.", "The remaining notes are on the crystal's structure and ground state.", "The gap in r²SCAN is typically 20 to 30% too narrow, by our tests."], "caution": "Some of these results are doubtful; see the notes after them.", "structure": {"cell": {"a": 4.715, "b": 7.74, "c": 11.158}, "sites": [["Y", "4a", 0.0034, 0.0536, 0.3201], ["Si", "4a", 0.0039, 0.7914, 0.5824], ["Si", "4a", 0.0318, 0.6626, 0.8354], ["Si", "4a", 0.0412, 0.9634, 0.0399], ["N", "4a", 0.0782, 0.8431, 0.9163], ["N", "4a", 0.1812, 0.8819, 0.1693], ["N", "4a", 0.183, 0.7045, 0.6994], ["N", "4a", 0.2048, 0.4782, 0.9002], ["N", "4a", 0.2275, 0.1452, 0.9839]], "relaxed_in": "r²SCAN", "starting_structure": "a guess, made by putting other elements into another crystal's structure, and relaxing or resizing it with learned potentials"}, "values": {"host_band_gap_eV": 5.14, "stable_charges": [0], "further_charges_may_be_stable": true, "transition_levels": [], "formation_energy_with_fermi_level_at_valence_band_top_eV": {"0": 0.13}, "formation_energy_with_fermi_level_in_mid_gap_eV": 0.13, "growth_for_these_energies": {"favours_the_defect": "most", "chemical_potentials_from_elements_at_0_K_eV": {"Ho": -2.08, "Y": -1.99}, "in_equilibrium_with": ["the phases into which the crystal would decompose, in its place", "solid Y₃Si₆N₁₁ from the Materials Project", "solid Ho₃Si₆N₁₁ (structure by analogy)"]}}, "ground_state": {"method": "r²SCAN", "program": "our DFT code", "energy_above_hull_meV_per_atom": 31, "magnetic_order": "none"}, "notes_on_the_results": {"notes": ["Aligned by the mean electrostatic potential, HSE06's valence-band top lies 0.61 eV below r²SCAN's, and its conduction-band bottom 0.21 eV above r²SCAN's, whose gap is 4.33 eV with the supercell's settings. Unless it is said below, a deep level stays put while those edges move, so its depth changes by that edge's shift.", "At a charge of 0, it has 6 N at 2.28 to 2.72 Å, where Y had 6 N at 2.30 to 2.74 Å. At a charge of −2, it has 7 N at 2.38 to 2.91 Å, where Y had 7 N at 2.30 to 2.84 Å, and 2 N atoms have moved 0.7 Å away from the defect's site. At a charge of +1 the defect has the localised hole. 59% of its orbital is on one N, with 8% on another N nearby. The first N's 2 bonds to Si, of 1.70 Å, lengthen by 0.04 Å, its bond to Y, of 2.52 Å, lengthens by 0.04 Å, and its bond to Ho, of 2.72 Å, lengthens by 0.53 Å. The N moves 0.32 Å relative to those neighbours.", "These energies put the crystal 31 meV per atom above its competing phases of other formulas, so it is taken as level with them, which narrows the chemical potentials' range or fixes them.", "The following capture's numbers are only for information, and aren't settled, since the energy of one of its two charges isn't. At a charge of −2 the defect can capture a hole from the valence-band top, which frees 4.04 eV. The atoms then move, by 3.6 amu^½ Å in mass-weighted distance, and give 1.32 eV to phonons, so the emission peaks at 2.72 eV. Of that relaxation, 0.21 eV is the correction for the cell's size, mostly for the ions' polarisation beyond it. The motion and its forces are only those within the cell. By the forces that set off that motion, the phonons' mean energy is 58 meV, and so the Huang–Rhys factor is 23. That makes the band 0.65 eV wide at half its height in the cold, and 0.73 eV at 300 K. The two states' parabolas cross 1.4 eV up, which is the classical barrier to capture without light. Any error in HSE06's gap passes into these energies. This capture is at the level (−1/−2), 4.04 eV above the valence-band top and 1.11 eV below the conduction-band bottom. That isn't among the levels above, since the state at a charge of −1 misses being stable by 0.39 eV where it comes nearest. In that state, with one unpaired electron and 67% of the atoms' spin on one Ho, one Si and one N, it has 7 N at 2.33 to 2.84 Å, where Y had 7 N at 2.30 to 2.84 Å.", "At a charge of −2, but for the move of the conduction-band bottom to HSE06's, electrons are bound hardly more deeply than in the perfect crystal, if at all, and may lie on the host. So that charge isn't counted. A hole traps itself beside it by 0.59 eV, and in the perfect crystal by 0.58 eV, so the defect hardly binds it, and the energy and levels at a charge of +1 aren't counted. Whether a charge more negative than 0 is stable isn't known, since that turns on an energy that this method can't give.", "These numbers aren't settled, and are only for information. With the Fermi level at the valence-band top, the formation energy came out at 0.72 eV at a charge of +2, −0.46 eV at +1, 4.95 eV at −1 and 8.98 eV at −2. A localised carrier's energy is from an orbital of the distorted cell without it, and moves with its band edge from r²SCAN to HSE06. Counted from the valence-band top, the runs put the level (+1/0) at 0.59 eV and the level (0/−2) at 4.43 eV."]}, "run_times": {"this_property": ["Our DFT code, r²SCAN single point (36 atoms, 30 k-points): 22 s on 4 vCPUs (AMD EPYC).", "Our DFT code, HSE06 single point with band energies (36 atoms, 18 k-points, bands at 6 k-points): 3.4 min on 16 vCPUs (AMD EPYC).", "Our DFT code, r²SCAN single point with band energies (36 atoms, 72 k-points, bands at 4 k-points): 16 s on 16 vCPUs (AMD EPYC).", "Our DFT code, r²SCAN DFPT Γ-point phonons, permittivity and Born charges with their ground state (36 atoms, 30 k-points, further k-points of its own for the field's response): 2.4 min on 16 vCPUs (AMD EPYC).", "pydefect, finite-size charge corrections, 28 runs: 2 to 4 s each on 4 vCPUs, summing to 67 s.", "Its runs, timed or not, include those on the perfect crystal, and any on an element, but not those behind its hull of competing phases."]}}